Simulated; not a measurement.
{"formula": "BaPtAsO6", "space_group": "P312", "property": "optical response and colour of a metal", "method": {"name": "r²SCAN", "program": "dft", "known_error": "In our tests on 21 metals, its reflectance near 633 nm missed the measured one by 4 percentage points in the median, but by 19 to 28 in copper, TiN and AuAl₂, and in an earlier test by 38 in VN."}, "notes": ["The spectrum is that of independent particles, without local fields or spin–orbit coupling. The free electrons' damping isn't calculated, but taken as 0.1 eV. The transitions between bands are smeared by 0.1 eV, and their lifetimes, which would smooth peaks and dips, are left out.", "A reflectance is a flat surface's at normal incidence, and the colour is that of its mirror reflection in daylight. They and ε are means over polarisations. The film is free-standing and has that mean ε, and the sunlight is AM1.5G. The sphere is far smaller than the wavelength, and a value for a range is a mean over photon energy. The dip is the lowest clear local minimum from 390 to 750 nm, and its place is only rough.", "These are the figures of the magnetic order that is given, and can change much with that order. The plasma energy and colour can be far off if the moments are false. Its magnetic order, with its orbitals, has less symmetry than the structure, and so adds to any difference between polarisations. Domains, or warmth, would average that part out.", "The remaining notes are on the crystal's structure and ground state.", "Without a U, r²SCAN can turn an insulating oxide or halide with moments into a metal.", "r²SCAN can give a metal moments that are too large, or that the real one lacks, and can choose the wrong order."], "caution": "Some of these results are doubtful; see the notes after them.", "values": {"unscreened_plasma_energy_of_free_electrons_eV": null, "polarisation_of_plasmon_and_onset": "none, as they are those of the mean ε", "lowest_plasmon_eV": null, "interband_onset_eV": null, "reflectance_percent": {"450 nm": 13, "550 nm": 12, "633 nm": 16, "650 nm": 17}, "permittivity_at_633_nm": {"ε1": 3.7, "ε2": 2.4}, "dip_in_reflectance": {"wavelength_nm": 520, "reflectance_percent": 11}, "interband_ε2": {"0.5 eV": 5.6, "0.75 eV": 2.1, "1 eV": 1.5, "1.25 eV": 0.38, "1.5 eV": 1.6, "2 eV": 2.2, "3 eV": 1.0, "5 eV": 5.3}, "colour_CIELAB": {"L*": 43, "a*": 9, "b*": 0, "C*": 9}, "sunlight_absorbed_by_an_opaque_piece_percent": 85, "daylight_through_a_10_nm_film_percent": 85, "width_of_hyperbolic_range_eV": null, "absorption_of_a_small_sphere_in_water_um2_per_um3": {"400 to 700 nm": 4.9, "700 to 1350 nm": 2.7}, "mean_interband_ε2_from_800_to_2500_nm": 1.8}, "structure": {"cell": {"a": 5.089, "c": 5.825}, "sites": [["Ba", "1a", 0, 0, 0], ["Pt", "1d", "1/3", "2/3", 0.5], ["As", "1f", "2/3", "1/3", 0.5], ["O", "6l", 0.3887, 0.0195, 0.6814]], "relaxed_in": "r²SCAN", "starting_structure": "a calculated one from the Alexandria database"}, "ground_state": {"method": "r²SCAN", "program": "dft", "energy_above_hull_meV_per_atom": 75, "magnetic_order": "ferromagnetic", "kind_of_order_is_decided_in_this_method": false}, "notes_on_the_results": {"notes": ["In this method it is a semimetal, whose few free carriers depend on how the Fermi level is smeared. Their plasma energy comes out about 0.4 eV (0.5 across c and 0.2 along c), which is too rough to count as a value, and the plasmon gets none either.", "Up to 8 eV, the mean ε₂ of the transitions between bands has local peaks of 3.0 at 1.8 eV, 2.3 at 3.6 eV, 5.7 at 4.9 eV and 4.5 at 6.4 eV. It is already over 1 at 0.3 eV, the lowest energy that is looked at, so no onset is given. But it falls under 1 higher up. Counting only energies below 5 eV, it stays there longest from 2.31 eV, and that stretch ends at 3.00 eV.", "At 633 nm, by axis, ε is 4.0 + 1.9i across c and 3.2 + 3.4i along c. Depending on the polarisation, the reflectance runs from 12 to 23%, a contrast of 11 points.", "Between 0.5 and 5 eV, a small sphere of it in water absorbs with its most prominent peak at 2.18 eV, where its cross-section for each volume is 9.2 μm² per μm³ and ε is 1.6 + 3.3i for the polarisation that absorbs most. By 5 eV that cross-section has risen further, to 31. The sphere's plasmon needs ε₁ near −3.5 and a small ε₂.", "From 0.3 eV, the lowest energy that is looked at, to 0.47 eV, ε₁ is negative for one polarisation and positive for another. But to count as hyperbolic it has to be larger in size than ε₂ in both, and no such range is 0.05 eV wide. Within that stretch it comes nearest at 0.36 eV, where ε is 5.4 + 9.5i across c and 3.4 + 3.9i along c.", "The order of its spins splits polarisations that the structure makes alike, so its contrast between polarisations and any hyperbolic range may owe something to that order, and aren't given as values.", "The remaining notes are on the crystal's structure and ground state.", "The magnetic order is undecided, since the lowest states are too close to rank with confidence.", "A distortion to a lower symmetry strains the crystal by up to 1.5% and shifts atoms by up to 0.04 Å, which is averaged out in the structure that is given."]}, "run_times": {"this_property": ["r²SCAN single point with independent-particle optics (9 atoms, 672 k-points, 51 empty bands, spin-polarised): 20 min on 16 vCPUs (AMD EPYC)."]}}